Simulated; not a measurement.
{"formula": "Rb3YPu2Se6", "space_group": "C2/m", "property": "refractive index and optical absorption", "method": {"name": "r²SCAN+rVV10 by independent particles, moved to HSE06's gap, without excitons, local fields, phonons or spin–orbit coupling", "program": "dft", "known_error": "We have no test on magnets, and in our tests on 54 other crystals with direct gaps over 1.2 eV, it missed the refractive index measured below the gap by 3% on average."}, "notes": ["Spin–orbit coupling, which is left out, splits a partly filled f shell, and may change the gap and this spectrum markedly.", "The onsets share the error of HSE06's gap. We have no test on such magnets, and in our tests on four magnetic dioxides of actinides HSE06 missed the measured gap by 0.3 eV on average.", "The remaining notes are on the crystal's structure and ground state.", "A partly filled 5f shell has several states in r²SCAN, and a calculation can end in one that is up to 0.1 eV per atom above the lowest, with another gap and another ranking of the magnetic orders.", "r²SCAN puts the filled 5f levels of plutonium too high and the empty ones too low, so the real gap may be much wider than r²SCAN's.", "r²SCAN+rVV10 can choose the wrong magnetic order, or give one to a crystal that really has none."], "caution": "Some of these results are doubtful; see the notes after them.", "values": {"refractive_index_at_long_wavelengths": 2.18, "electronic_permittivity": 4.74, "refractive_index_at_589_nm": 2.28, "refractive_index_at_589_nm_by_polarisation": {"perpendicular to the ab plane": 2.14, "along a": 2.33, "along b": 2.37}, "birefringence_at_long_wavelengths": 0.162, "birefringence_at_589_nm": 0.227, "abbe_number": null, "onset_of_direct_absorption_at_1_per_μm_eV": 2.72, "onset_above_band_gap_eV": 0.21, "onset_of_direct_absorption_at_10_per_μm_eV": 3.77, "direct_absorption_at_589_nm_per_μm": 0, "efficiency_of_an_ideal_solar_cell_0.5_μm_thick_by_direct_absorption_percent": 7.5}, "structure": {"cell": {"a": 7.417, "b": 12.853, "c": 8.24, "beta": 107.42}, "sites": [["Rb", "2a", 0, 0, 0], ["Rb", "4g", 0, 0.3323, 0], ["Y", "2d", 0, 0.5, 0.5], ["Pu", "4h", 0, 0.1666, 0.5], ["Se", "4i", 0.2383, 0, 0.6989], ["Se", "8j", 0.2303, 0.336, 0.6988]], "relaxed_in": "r²SCAN+rVV10", "starting_structure": "a calculated one from the Alexandria database"}, "ground_state": {"method": "r²SCAN+rVV10", "program": "dft", "energy_above_hull_meV_per_atom": 0, "magnetic_order": "antiferromagnetic"}, "notes_on_the_results": {"notes": ["Every transition is moved up by 1.69 eV, which makes the least direct gap 2.58 eV, as in HSE06. The band gap in HSE06 is 2.51 eV, and without phonons nothing is absorbed between the two.", "The transition across r²SCAN+rVV10's least direct gap is forbidden or nearly so: its Kane energy 2|p|²/m is under 0.01 eV. The first transition at that point whose mean Kane energy is 1 eV or more lies 2.05 eV higher.", "Some polarisation reaches 1 per μm at 2.66 eV, and at 3.34 eV all of them do, a spread of 0.68 eV. The first polarisation lies along b and the last at 38° from c, 90° apart. In between, the strongest absorption falls back to 1.6 per μm, at 2.82 eV.", "Up to 10 eV, the mean ε₂, smoothed by 0.1 eV, has peaks of 2.9 at 4.3 eV, 5.1 at 6.2 eV and 6.6 at 8.7 eV.", "The mean index rises by 0.1110 from 656 to 486 nm, for an Abbe number of 11.6, which doesn't count, since the crystal absorbs at or near those wavelengths.", "Sunlight (AM1.5G) offers 6.1 mA/cm² above the band gap of 2.51 eV, of which a film 500 nm thick on a mirror, with no reflection at its front, absorbs 3.7 by direct transitions. With only the radiative loss of a perfect absorber with that gap, a film's efficiency would be 7.5%. That is as uncertain as the absorption near the edge.", "The shift exceeds the gap that it corrects, so the strength of the absorption near the edge is uncertain. Where that absorption is strong, the index is uncertain too, even at long wavelengths. In a magnet one shift for all transitions is crude, and those within an ion's own shell, which colour many such crystals, are missing. Its magnetic order, with its orbitals, has less symmetry than the given structure, and so adds to any difference between polarisations. Domains, or warmth, would average that part out. With Pu, spin–orbit coupling could lower the edge by anything from almost nothing to about 1.2 eV, and no value from this spectrum is corrected for that. If p, d or f levels of Pu form a band edge, spin–orbit coupling mixes them, which can brighten a weak or forbidden transition, though not one that parity forbids, and can shrink the spread between polarisations. r²SCAN+rVV10 misplaces the f levels of Pu, so the transitions from or to them are unreliable.", "The remaining notes are on the crystal's structure and ground state.", "The ground state's moments on plutonium are the spins alone, without the orbital moments that spin–orbit coupling brings. The real moments on plutonium, and their order, may be quite different, or they may vanish.", "In its magnetic order, a distortion shifts atoms by up to 0.02 Å, which is averaged out in the structure that is given."]}, "run_times": {"this_property": ["HSE06 single point with band energies, 2 runs (48 atoms, 4 k-points, bands at 2 k-points, spin-polarised): 5.6 to 6.7 h each on 32 vCPUs (Intel Xeon).", "PBEsol+U single point (48 atoms, 3 k-points, spin-polarised): 2.9 min on 16 vCPUs (Intel Xeon).", "PBEsol+U search for the lowest filling of the orbitals, with its SCF unconverged (48 atoms, 3 k-points, spin-polarised, light settings): 10 min on 4 vCPUs (Intel Xeon).", "r²SCAN+rVV10 single point with independent-particle optics, 2 runs (48 atoms, 36 k-points, spin-polarised): 71 min (1 k-point for the optics, 192 empty bands) and 2.0 h (375 empty bands, k·p interpolation between the k-points) on 32 vCPUs.", "r²SCAN+rVV10 single point with independent-particle optics, with its SCF unconverged (48 atoms, 36 k-points, 1 k-point for the optics, 192 empty bands, spin-polarised): 18 min on 16 vCPUs (AMD EPYC).", "Together these used 501 vCPU-hours."]}}